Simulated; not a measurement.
{"formula": "RbRuBrCl6", "space_group": "P1", "property": "band gap", "method": {"name": "HSE06, without phonons or spin–orbit coupling", "program": "dft", "known_error": "In our one test on a magnet of a 4d or 5d metal HSE06's gap was about 2 eV wider than the measured one, and in 44 magnetic insulators of 3d metals it missed by 0.7 eV on average."}, "notes": ["Whether the gap is direct is judged in the zone of the magnetic cell, which is twice as large as the crystal's primitive cell and folds its bands.", "The remaining notes are on the crystal's structure and ground state.", "r²SCAN+rVV10 can choose the wrong magnetic order, or give one to a crystal that really has none."], "caution": "The crystal's structure or ground state is in some doubt; see the notes after the results.", "values": {"band_gap_eV": 1.72, "gap_type": "direct", "least_direct_gap_eV": 1.72}, "structure": {"cell": {"a": 6.88, "b": 6.951, "c": 6.731, "alpha": 68.05, "beta": 59.77, "gamma": 74.29}, "sites": [["Rb", "1a", 0, 0, 0], ["Ru", "1a", 0.3029, 0.3166, 0.1737], ["Br", "1a", 0.5485, 0.8231, 0.6122], ["Cl", "1a", 0.0086, 0.1231, 0.4734], ["Cl", "1a", 0.1104, 0.4587, 0.946], ["Cl", "1a", 0.1688, 0.5872, 0.338], ["Cl", "1a", 0.4799, 0.0363, 0.0226], ["Cl", "1a", 0.5107, 0.1947, 0.4059], ["Cl", "1a", 0.627, 0.4875, 0.8544]], "relaxed_in": "r²SCAN+rVV10", "starting_structure": "a calculated one from the Alexandria database"}, "ground_state": {"method": "r²SCAN+rVV10", "program": "dft", "energy_above_hull_meV_per_atom": 55, "band_gap_eV": 0.45, "magnetic_order": "antiferromagnetic"}, "notes_on_the_results": {"notes": ["The remaining notes are on the crystal's structure and ground state.", "The crystal's relaxation moved far from the starting structure.", "The ground state leaves out spin–orbit coupling, which is strong on Ru, and can change or remove the moments, and with them the order and any gap."]}, "run_times": {"this_property": ["HSE06 single point with band energies (18 atoms, 18 k-points, bands at 6 k-points, spin-polarised): 67 s on 32 vCPUs (Intel Xeon)."]}}